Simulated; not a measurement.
{"title": "On ScF₃(100) at its fivefold site, AlCl(CH₃)₂ hands one Cl to one Sc atom that has 2 already, and leaves with one of the surface's halogen atoms", "sort": "barrier of a ligand exchange", "process": "A model of a step in thermal atomic layer etching. Materials and reagents are varied systematically, so this pair needn't be a known or workable etch.", "equation": "F* + AlCl(CH₃)₂ → Cl* + AlF(CH₃)₂", "notation": "A star marks what is bound to the surface. Each gas is the one written molecule, though some would condense or form dimers, as those of Al and Ga do strongly.", "surface": "ScF₃(100) at its fivefold site. The reacting atom is one of the top Sc atoms, chosen for its low coordination. Before any exchange it has 5 F as neighbours, of which no F is terminal. Only paths that hand the ligand to that atom were searched. It already carries 2 Cl in place of as many of the surface's F, in the lowest form that a search with the potential and DFT's relaxations found. That state may be metastable, since the learned potential met a form 0.32 eV below its own lowest, in which a ligand was no longer bonded to the reacting atom, and which DFT didn't calculate.", "series": [{"series": "On fluorides and fluorinated surfaces, AlCl(CH₃)₂ hands one Cl to a metal atom that has 2 already, and leaves with one of the surface's halogen atoms", "what_changes": "the surface", "here": "ScF₃(100) at its fivefold site"}, {"series": "On ScF₃(100) at its fivefold site, a reagent hands one Cl to one Sc atom that has 2 already, and leaves with one of the surface's halogen atoms", "what_changes": "the reagent", "here": "AlCl(CH₃)₂"}, {"series": "On ScF₃(100) at its fivefold site, AlCl(CH₃)₂ hands one Cl after another to one Sc atom", "what_changes": "the number that the atom has already", "here": 2}], "method": {"slab": "The slab was cut from the crystal, at r²SCAN+rVV10's lattice, as a stoichiometric and nonpolar one whose ending the learned potential PET-MAD chose. Both its sides were relaxed in r²SCAN+rVV10 before its lowest atoms were held. For this record DFT relaxed all but the 35 held atoms of the slab's 120 (Sc₃₀Cl₂F₈₈), in a periodic cell of 12.72 by 12.72 Å at 90° (1.62 nm²) that is 30 Å high.", "dft": "Plane-wave PAW DFT, with a cutoff of 570 eV (around which the plane waves fade out), the Γ point alone, Gaussian smearing of 0.02 eV and a dipole correction. Each gas is one molecule in a box, at the same cutoff. Structures were converged on r²SCAN+rVV10's own forces, to 0.03 eV/Å unless a doubt says otherwise, by our optimiser, in which a learned potential only chooses the next point. Each energy is then a single point with a search for lower electronic states, magnetic ones included. The values in HSE06-D3(BJ), rev-vdW-DF2, RPBE and ωB97M-V are such single points on r²SCAN+rVV10's structures, and not those methods' own minima or saddles. RPBE has no dispersion term, so can put a state that dispersion binds, as it does a large adsorbed molecule, far too high.", "search": "Paths were searched with the potential PET-MAD (PET-MAD-S 1.6, learned from r²SCAN without spin), with D3(BJ) added. From 16 choices of reacting atoms it relaxed 426 poses with the bonds half made, tried to climb from 75 of them to saddles, and drove the bonds from 78 other starts, and found 7 paths, repeats included. The choices were of these sorts: Al goes to a bridging F of the same Sc atom; Al goes to a terminal F that isn't bonded to that Sc atom; Al goes to a bridging F that isn't bonded to that Sc atom. 4 of the lowest paths were then tried in the DFT run that was kept. The record gives one that runs downhill from the gas if there is one, and otherwise the lowest, preferring those without side reactions. Each saddle has a negative curvature in DFT, and was followed down on both sides. A lower path, or another reaction altogether, may exist. Any barrier between the gas and the path's start wasn't searched for in DFT. Where a path's products lie above its saddle, it was ranked mostly by their energy in the potential.", "zero_point_terms": "They are harmonic, from the vibrations of 20 atoms at and around the reacting bonds, with all the others held.", "warnings": "The optimiser's points go through the program's interface for dynamics, which can warn of a trajectory's energy whenever the search jumps to an unrelated structure. A real change of electronic state at a given structure shows against its single point, and is then listed as a doubt."}, "known_errors": ["This sort missed our check against the temperatures at which chlorosilanes begin to exchange Cl for F on fluoride powders, which tests only an order. Over 14 cases, the path's highest point over the free reagent in r²SCAN+rVV10 put 16 of 22 like pairs (73%) in the measured order, where the mark was 75% and chance gives 50%. No other reagent or sort of surface was tested. Si(CH₃)₄, which doesn't react, lay above SiCl₄ on 5 of the 5 fluorides that have both values, where the mark was 5 of 6. No single step's measured barrier was found.", "A search with twice the effort and another seed led DFT to a highest saddle or a product over 0.1 eV lower in 8 of 28 repeated cases (by up to 1.19 eV), and to another sort of outcome in 3. On bare oxides alone, it found a lower one in 4 of 7. A finer k-mesh changed 14 cases' energies by 0.003 eV on average (0.4% of their mean size), and by at most 0.01.", "Molecules and crystals passed our check of the changes between like cases, against measured or tabulated enthalpies, which include the vibrations that these energies lack. r²SCAN+rVV10's mean errors, with their shares of the enthalpies' mean size, were 0.17 eV (5%) for 19 sublimations of halides, 0.10 eV (9%) for 13 gaseous dimers and adducts, 0.31 eV (33%) for 9 gas reactions that each exchange two to four F for Cl (half of it from InF₃ alone) and 0.33 eV (35%) for 4 reactions that form gaseous acetylacetonates. In the first two groups its values mostly lie above the enthalpies. On r²SCAN+rVV10's structures the four shares were 4, 8, 50 and 52% in HSE06-D3(BJ); 11, 10, 39 and 46% in rev-vdW-DF2; 43, 42, 41 and 53% in RPBE; 4, 5, 35 and 24% in ωB97M-V.", "Energies are electronic ones, extrapolated to no smearing, with no zero-point, thermal or entropy terms and no spin–orbit coupling. They hold for this slab and coverage, and the slab's size wasn't varied for this case.", "No deeper bound state was searched for in this case."], "doubts": ["Some of these results are doubtful; see the notes after them."], "reacting_bonds": {"site_and_mechanism": "Al goes to a bridging F that isn't bonded to that Sc atom", "bonds_to_form": ["Cl122–Sc23", "Al121–F94"], "bonds_to_break": ["Al121–Cl122"]}, "outcome": "One saddle was found on the path. The step's largest rise is from the adsorbed complex to the products apart.", "values": [{"quantity": "barrier, with further reactions"}, {"quantity": "saddle's energy from the gas, with further reactions"}, {"quantity": "reverse barrier, with further reactions"}, {"quantity": "largest rise, with further reactions"}, {"quantity": "adsorption energy", "definition": "The energy of the adsorbed complex less that of the reactants apart. It's negative where the gas binds. That state is a chemically bound adduct, with Al121–F111 formed. Only places near the reacting sites were searched.", "eV": {"r²SCAN+rVV10": -2.4, "HSE06-D3(BJ)": -2.28, "rev-vdW-DF2": -1.97, "RPBE": -0.96, "ωB97M-V": -2.37}, "agreement": "The slab's 4 methods with dispersion agree on the sign, and span 0.43 eV, or 18% of r²SCAN+rVV10's value. RPBE, without dispersion, has the same sign as r²SCAN+rVV10.", "zero_point_term_to_add_eV": {"r²SCAN+rVV10": 0.07}}, {"quantity": "reaction energy, with further reactions"}, {"quantity": "reaction energy before anything leaves, with further reactions"}, {"quantity": "desorption energy of what leaves, with further reactions"}], "notes": ["The potential also found a route to the products apart with no saddle, whose top it puts at -0.4 eV, so the gas may be able to leave without crossing this one.", "No rate is given, since the barrier or the vibrations that were calculated don't support one."], "states": {"about": "All of these are r²SCAN+rVV10's, unless a key names another method. An atom's number is its place in the cell, and a bonded neighbour is any atom within about 1.3 times the sum of the covalent radii, which at a saddle can be a mere contact. Energies count from the surface before the step, with any arriving gas far away. An imaginary wavenumber is from DFT's curvature along a direction that the optimiser's model gave, so its size is a lower limit. A slab's gap and edges are those of the whole thin slab at its k-points, surface states and underside included, so they aren't the material's own. Where a molecule has no bound empty level, its LUMO is a state of its box. The dipole is the whole cell's, and is positive where its positive end is on top. A bond is called parted once it's over a fifth longer than at first, so its atoms can still be bonded neighbours.", "in_order": [{"state": "the surface before the step", "is": "a minimum", "bonded_neighbours_Å": {"Sc23": "F98 1.97, F70 1.98, F97 2.05, F92 2.06, Cl120 2.54, Cl119 2.69", "F94": "Sc21 2.00, Sc24 2.08"}, "bader_charges_e": {"Sc23": 2.22, "F94": -0.77}, "gap_eV": {"r²SCAN+rVV10": 4.69, "HSE06-D3(BJ)": 6.01}, "band_edges_from_the_vacuum_eV": {"r²SCAN+rVV10": {"highest_filled": -8.38, "lowest_empty": -3.69}, "HSE06-D3(BJ)": {"highest_filled": -9.06, "lowest_empty": -3.05}}, "dipole_e_Å": 0.41}, {"state": "the arriving gas", "is": "a molecule of AlC₂H₆Cl", "lengths_Å": {"Al121–Cl122": 2.11}, "bonded_neighbours_Å": {"Al121": "C127 1.94, C123 1.94, Cl122 2.11", "Cl122": "Al121 2.11"}, "bader_charges_e": {"Al121": 2.36, "Cl122": -0.85}, "homo_lumo_gap_eV": {"r²SCAN+rVV10": 5.82, "HSE06-D3(BJ)": 6.49}}, {"state": "the adsorbed complex", "is": "a minimum off the path, the lowest that was found with the gas whole, which may lie at another site", "energy_eV": -2.4, "lengths_Å": {"Al121–Cl122": 2.29, "Al121–F111": 1.79, "Cl122–Sc29": 2.6}, "bonded_neighbours_Å": {"Sc29": "F88 1.97, F108 2.00, F103 2.05, F113 2.07, F91 2.07, Cl122 2.60", "F111": "Al121 1.79, Sc26 2.03", "Al121": "F111 1.79, C127 1.93, C123 1.99, Cl122 2.29", "Cl122": "Al121 2.29, Sc29 2.60"}, "bader_charges_e": {"Sc29": 2.27, "F111": -0.85, "Al121": 2.44, "Cl122": -0.8, "sum over the atoms from the gas": 0.15}, "gap_eV": {"r²SCAN+rVV10": 3.74, "HSE06-D3(BJ)": 5.03}, "dipole_e_Å": 0.66, "other_bonds_since_the_reactants": "Sc29–Cl122 and F111–Al121 formed"}, {"state": "the path's start", "is": "a minimum", "energy_eV": -2.14, "lengths_Å": {"Cl122–Sc23": 2.55, "Al121–F94": 3.85, "Al121–Cl122": 2.29}, "other_bonds_since_the_reactants": "F110–Al121 formed, and Sc23–Cl119 parted"}, {"state": "the saddle", "is": "a saddle", "energy_eV": -0.78, "lengths_Å": {"Cl122–Sc23": 2.48, "Al121–F94": 2.08, "Al121–Cl122": 2.7}, "angles_deg": {"Al121–Cl122–Sc23": 123, "Cl122–Al121–F94": 98}, "imaginary_wavenumber_per_cm": 78, "bonded_neighbours_Å": {"Sc23": "F97 2.01, F92 2.02, F70 2.04, F98 2.05, Cl122 2.48, Cl120 2.56", "F94": "Al121 2.08, Sc21 2.15, Sc24 2.16", "Al121": "F110 1.85, F94 2.08, C123 1.95, C127 1.97, Cl122 2.70", "Cl122": "Sc23 2.48, Al121 2.70"}, "bader_charges_e": {"Sc23": 2.21, "F94": -0.85, "Al121": 2.44, "Cl122": -0.74}, "gap_eV": {"r²SCAN+rVV10": 3.03, "HSE06-D3(BJ)": 4.3}, "dipole_e_Å": 0.21, "other_bonds_since_the_reactants": "F110–Al121 formed, and Sc23–Cl119 parted"}, {"state": "the path's end", "is": "a minimum", "energy_eV": -1.72, "lengths_Å": {"Cl122–Sc23": 2.49, "Al121–F94": 1.99, "Al121–Cl122": 4.04}, "bonded_neighbours_Å": {"Sc23": "F70 1.99, F97 1.99, F98 2.02, F92 2.04, Cl122 2.49, Cl120 2.60", "F94": "Al121 1.99, Sc21 2.06, Sc24 2.53", "Al121": "F110 1.84, F109 1.90, F94 1.99, C127 1.94, C123 2.04", "Cl122": "Sc23 2.49, Sc24 2.58"}, "bader_charges_e": {"Sc23": 2.21, "F94": -0.85, "Al121": 2.51, "Cl122": -0.68}, "gap_eV": {"r²SCAN+rVV10": 3.64, "HSE06-D3(BJ)": 4.97}, "dipole_e_Å": 0.3, "other_bonds_since_the_reactants": "Sc24–Cl122, Sc25–C123, F109–Al121 and F110–Al121 formed, and Sc21–F109, Sc23–Cl119 and Sc24–F94 parted"}, {"state": "the surface after the step", "is": "a minimum", "lengths_Å": {"Cl122–Sc23": 2.61}, "bonded_neighbours_Å": {"Sc23": "F70 1.98, F97 1.99, F92 2.00, F98 2.04, Cl120 2.59, Cl122 2.61", "Cl122": "Sc24 2.51, Sc23 2.61"}, "bader_charges_e": {"Sc23": 2.22, "Cl122": -0.7}, "gap_eV": {"r²SCAN+rVV10": 4.13, "HSE06-D3(BJ)": 5.38}, "band_edges_from_the_vacuum_eV": {"r²SCAN+rVV10": {"highest_filled": -7.92, "lowest_empty": -3.8}, "HSE06-D3(BJ)": {"highest_filled": -8.53, "lowest_empty": -3.15}}, "dipole_e_Å": 0.31, "other_bonds_since_the_reactants": "Sc21–F110 and Sc24–Cl122 formed, and Sc23–Cl119 parted"}, {"state": "the leaving gas", "is": "a molecule of AlC₂H₆F", "lengths_Å": {"Al121–F94": 1.66}, "bonded_neighbours_Å": {"F94": "Al121 1.66", "Al121": "F94 1.66, C127 1.94, C123 1.94"}, "bader_charges_e": {"F94": -0.89, "Al121": 2.41}, "homo_lumo_gap_eV": {"r²SCAN+rVV10": 6.15, "HSE06-D3(BJ)": 6.69}}]}, "structures": {"about": "Positions in Å of the reacting groups and the atoms that hold them, with the vacuum along +z. The minima and saddles are r²SCAN+rVV10's. The slab is periodic in its plane, so two bonded atoms may be printed a cell apart.", "the path's start": "Sc21 11.42 -3.97 15.87; Sc23 8.88 1.12 16.07; Sc24 7.60 -2.63 16.16; Sc25 6.39 6.34 15.89; F70 8.92 1.47 14.10; F92 10.78 0.50 15.94; F94 9.49 -3.35 16.09; F97 6.98 1.73 16.11; F98 8.26 -0.78 15.75; F109 10.86 -5.56 17.17; F110 7.70 -2.30 18.12; Cl120 9.57 3.38 17.01; Al121 8.73 -1.61 19.43; Cl122 8.83 0.50 18.55; C123 7.67 -1.47 21.04; H124 8.17 -0.87 21.81; H125 6.70 -0.99 20.85; H126 7.47 -2.45 21.48; C127 10.41 -2.57 19.23; H128 10.95 -2.26 18.33; H129 11.10 -2.42 20.06; H130 10.22 -3.65 19.17", "the saddle": "Sc21 11.34 -3.93 15.95; Sc23 8.84 1.03 16.08; Sc24 7.43 -2.60 16.02; Sc25 6.31 6.31 15.90; F70 8.78 1.48 14.10; F92 10.74 0.54 15.66; F94 9.41 -3.25 16.60; F97 6.93 1.66 16.23; F98 8.13 -0.80 15.51; F109 10.93 -5.61 17.22; F110 7.61 -2.29 17.95; Cl120 9.56 3.32 16.99; Al121 9.28 -2.73 18.61; Cl122 9.22 -0.05 18.28; C123 8.56 -4.11 19.79; H124 9.04 -4.10 20.77; H125 7.48 -4.09 19.94; H126 8.81 -5.09 19.36; C127 11.23 -2.68 18.86; H128 11.78 -1.79 18.60; H129 11.34 -2.82 19.94; H130 11.78 -3.56 18.46", "the path's end": "Sc21 11.44 -3.85 15.80; Sc23 8.66 0.95 15.86; Sc24 7.49 -2.43 16.10; Sc25 6.39 6.42 15.93; F70 8.81 1.59 13.98; F92 10.65 0.55 15.68; F94 9.51 -3.86 16.55; F97 6.86 1.74 16.19; F98 7.66 -0.62 15.07; F109 9.88 -6.18 17.59; F110 7.53 -3.39 17.88; Cl120 9.37 3.15 17.04; Al121 8.69 -4.79 18.11; Cl122 8.71 -0.78 17.65; C123 7.14 -6.12 18.25; H124 7.25 -6.20 19.34; H125 6.10 -5.77 18.18; H126 7.21 -7.18 17.96; C127 9.69 -4.20 19.66; H128 9.06 -3.67 20.38; H129 10.18 -5.03 20.20; H130 10.49 -3.50 19.39"}, "notes_on_the_results": {"doubts": ["By the path's start, Sc23–Cl119 parted too. The equation doesn't show that, and the energies include it.", "By the saddle, Sc23–Cl119 parted too. The equation doesn't show that, so the barrier may be partly another reaction's.", "DFT also converged a saddle 1.16 eV lower, on a proposed path that the kept run didn't follow. That may belong to only a part of the step or lead to a poorer product, or the barrier may be that much lower.", "In the adsorbed complex, from which the barrier counts, the gas is bonded to Sc29 and F111 and not to the reacting site. In r²SCAN+rVV10 0.26 eV of that value is its move from there to the path's start."]}, "run_times": ["search for low forms with the learned potential PET-MAD and D3(BJ), 3 runs (120 atoms): 970 to 2,983 s each on 16 vCPUs (AMD EPYC).", "r²SCAN+rVV10 relaxation, with the learned potential PET-MAD choosing the steps, 19 runs (120 to 130 atoms): 52 to 390 s each on 16 vCPUs (AMD EPYC, Intel Xeon, Intel Xeon 6975P-C).", "r²SCAN+rVV10 single point, with a search for lower electronic states, 22 runs (120 to 130 atoms): 88 to 386 s each on 16 vCPUs (AMD EPYC, AMD EPYC 9755, Intel Xeon, Intel Xeon 6975P-C).", "search for a molecule's low forms with the learned potential OrbMol-v2, 2 runs (10 atoms): 18 to 21 s each on 8 vCPUs (AMD EPYC).", "search for the step's paths with the learned potential PET-MAD and D3(BJ), 2 runs (130 atoms): 10,078 to 16,086 s each on 16 vCPUs (AMD EPYC).", "r²SCAN+rVV10 relaxation of a molecule in the DFT code, with the learned potential PET-MAD choosing the steps, 4 runs (10 atoms): 19 to 33 s each on 8 vCPUs (AMD EPYC, AMD EPYC 9755).", "r²SCAN+rVV10 single point of a molecule in the DFT code, with a search for lower electronic states, 6 runs (10 atoms): 26 to 90 s each on 8 vCPUs (AMD EPYC, AMD EPYC 9755, Intel Xeon).", "r²SCAN+rVV10 search for saddles and their ends in the DFT code, with the learned potential PET-MAD choosing the steps, 4 runs (130 atoms): 681 to 4,173 s each on 16 vCPUs (AMD EPYC, Intel Xeon).", "search for the lowest product with the learned potential PET-MAD and D3(BJ) (130 atoms): 688 s on 16 vCPUs (AMD EPYC).", "rev-vdW-DF2 single point of a molecule in the DFT code, with a search for lower electronic states, 5 runs (10 atoms): 18 to 37 s each on 8 vCPUs (AMD EPYC, AMD EPYC 9755).", "RPBE single point of a molecule in the DFT code, with a search for lower electronic states, 5 runs (10 atoms): 11 to 36 s each on 8 vCPUs (AMD EPYC, AMD EPYC 9755, Intel Xeon).", "HSE06-D3(BJ) single point of a molecule in the DFT code, with a search for lower electronic states, 5 runs (10 atoms): 29 to 43 s each on 8 vCPUs (AMD EPYC, AMD EPYC 9755).", "ωB97M-V single point of a molecule in the DFT code, with a search for lower electronic states, 3 runs (10 atoms): 50 to 140 s each on 8 vCPUs (AMD EPYC, AMD EPYC 9755).", "rev-vdW-DF2 single point, with a search for lower electronic states, 7 runs (120 to 130 atoms): 55 to 157 s each on 16 vCPUs (AMD EPYC, Intel Xeon, Intel Xeon 6975P-C).", "RPBE single point, with a search for lower electronic states, 7 runs (120 to 130 atoms): 38 to 155 s each on 16 vCPUs (AMD EPYC, AMD EPYC 9755, Intel Xeon).", "HSE06-D3(BJ) single point, with a search for lower electronic states, 5 runs (120 to 130 atoms): 18 to 27 s each on one H100.", "ωB97M-V single point, with a search for lower electronic states, 4 runs (120 to 130 atoms): 51 to 56 s each on one H100.", "r²SCAN+rVV10 force constants by finite differences in the DFT code, 8 runs (120 to 130 atoms): 596 to 2,841 s each on 16 vCPUs (AMD EPYC, AMD EPYC 9755, Intel Xeon, Intel Xeon 6975P-C).", "r²SCAN+rVV10 force constants by finite differences in the DFT code, 3 runs (10 atoms): 241 to 423 s each on 8 vCPUs (AMD EPYC, AMD EPYC 9755).", "rev-vdW-DF2 single points on 4 structures in the DFT code, with a search for lower electronic states (130 atoms): 442 s on 16 vCPUs (Intel Xeon 6975P-C).", "RPBE single points on 4 structures in the DFT code, with a search for lower electronic states (130 atoms): 207 s on 16 vCPUs (AMD EPYC).", "HSE06-D3(BJ) single points on 4 structures in the DFT code, with a search for lower electronic states (130 atoms): 86 s on one H100.", "ωB97M-V single points on 4 structures in the DFT code, with a search for lower electronic states (130 atoms): 205 s on one H100.", "ωB97M-V single point, with a search for lower electronic states (120 atoms): 54 s on one H200.", "HSE06-D3(BJ) single point, with a search for lower electronic states, 2 runs (120 atoms): 476 to 664 s each on 16 vCPUs (AMD EPYC, Intel Xeon).", "ωB97M-V single point, with a search for lower electronic states, 2 runs (120 atoms): 1,824 to 4,596 s each on 16 vCPUs (AMD EPYC, Intel Xeon).", "r²SCAN+rVV10 relaxation of a molecule in the DFT code, with the learned potential OrbMol-v2 choosing the steps, 2 runs (10 atoms): 19 to 28 s each on 16 vCPUs (AMD EPYC).", "a run of the DFT code that needed more memory, 2 runs (10 atoms): 33 to 49 s each on 8 vCPUs (AMD EPYC).", "ωB97M-V single point of a molecule in the DFT code, with a search for lower electronic states, 2 runs (10 atoms): 17 to 19 s each on one H200."]}